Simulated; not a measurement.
{"formula": "MgPtIrO6", "space_group": "P-31c", "property": "magnetocrystalline anisotropy and orbital moments", "method": {"name": "r²SCAN with spin–orbit coupling, in the projected form, by second variation", "program": "dft", "known_error": "Our tests hardly cover such a crystal, and so don't give its error. r²SCAN has no unique form for spins that can tilt. On 60 random magnets with small cells, in the DFT code but with older PAW data and coarser k-meshes, the spin–orbit part in its multicollinear form, which we trust less, differed from the projected form's by a median of 21%, and had the other sign for 6. In the projected form, second variation came within 10% of self-consistent runs for 56 of the 58 of those that had both."}, "notes": ["These values belong to the calculated collinear order, which may well not be the real one, and another order would have others.", "With so heavy an element, second variation can be a third off a self-consistent result.", "With 4d and 5d ions we have set three insulators against measurements, whose sizes are uncertain by a factor of two or three. For SrRu₂O₆ and NaOsO₃ r²SCAN gave the measured easy axis, but a smaller size, by up to about five times, or fifteen with canting left out. For (NH₄)₂ReF₆, with rubidium standing in for its ammonium, it gave about twice the size that a powder's susceptibility suggests, and the other sign.", "The anisotropy is for 0 K, and includes the dipolar energy. We haven't tested the orbital moments against measurements.", "The remaining notes are on the crystal's structure and ground state.", "The ground state's band edges weren't searched for again with spin–orbit coupling, so its gap with that may be too wide. The ground state's two gaps alone don't show whether spin–orbit coupling has inverted the bands.", "With spin–orbit coupling a gap in r²SCAN is usually too narrow, unless the bands are inverted, so it needn't be nearer the real one than the gap without.", "The magnetic orders were compared without spin–orbit coupling, which is strong on Ir, and can change which is lowest.", "r²SCAN can choose the wrong magnetic order, or give one to a crystal that really has none."], "caution": "The crystal's structure or ground state is in some doubt; see the notes after the results.", "values": {"anisotropy_constant_MJ_per_m3": 5.41, "anisotropy_energy_meV_per_magnetic_atom": 3.4, "easy_axis": "[120]", "hard_axis": "[1 0 −0.41]", "direction_is_clear_of_the_known_error": null, "orbital_moments_μB": {"spins along [120]": {"Pt": 0.049, "Ir": 0.061, "O": 0.018}, "spins along [1 0 0.82]": {"Pt": 0.009, "Ir": 0.033, "O": 0.017}}}, "structure": {"cell": {"a": 5.107, "c": 8.853}, "sites": [["Mg", "2b", 0, 0, 0], ["Pt", "2c", "1/3", "2/3", 0.25], ["Ir", "2d", "2/3", "1/3", 0.25], ["O", "12i", 0.009, 0.3536, 0.6313]], "relaxed_in": "r²SCAN", "starting_structure": "a calculated one from the Alexandria database"}, "ground_state": {"method": "r²SCAN", "program": "dft", "energy_above_hull_meV_per_atom": 75, "magnetic_order": "antiferromagnetic", "kind_of_order_is_decided_in_this_method": null}, "notes_on_the_results": {"notes": ["In the calculated order, spins are opposed in 2/3 of the Ir–Ir pairs at 5.11 Å and in 2/3 at 5.32 Å. The real crystal's pattern can be another.", "These values may be far off, even in sign, since it is an insulator whose Ir has a d orbital of the minority spin that is 57% full.", "Spin–orbit coupling is added to the collinear state by second variation. In r²SCAN the spin moments within atomic spheres are Pt ±0.04, Ir ±1.00, O ±0.18 μB. Without spin–orbit coupling, and on a rough k-mesh, the gap is about 0.4 eV.", "The easiest direction comes out as [120]. Spins along [1 0 0.82] cost 3.37 meV per magnetic atom more, and along [1 0 −0.41], the hardest, 8.38. The barrier between the first two is K = 5.41 MJ/m³, to within about 0.16 from the k-points and their smearing. The order has less symmetry than the crystal, and this is for the domain whose spins are reversed by the shortest step along [110] and kept by that along a.", "In meV per magnetic atom, the energy along [1 0 0.82] less that along [120] is made of +3.38 from spin–orbit coupling in second variation and −0.01 from the dipolar fields between the atoms (without a sample's shape). Half the change in each element's spin–orbit energy is Mg +0.00, Pt +5.69, Ir −0.23, O +0.00. That splits what two elements cause together equally between them, and would add up to the first part if second order were exact. Here the shares add up to +5.45, which is far from it, so they are at best a rough guide to which element causes the anisotropy.", "Orbital moments are means over a site's atoms, projected on orthogonalised (Löwdin) atomic orbitals, in second variation, and positive where parallel to the atom's spin.", "The dipolar part is summed over the spin density of the run without spin–orbit coupling. It leaves out each atom's field on itself, taking an atom to be all the points that lie nearest to it.", "In its projected form, r²SCAN sees the spin density only along the direction that is being tested, so a tilt of the spins away from that direction has no exchange field.", "The finest k-mesh has 360 points, with a smearing of 0.05 eV. The directions are compared by their free energies at that smearing. The PAW data and the cutoff, of 627 eV, are the defaults of the DFT code.", "The remaining notes are on the crystal's structure and ground state.", "The magnetic order is undecided, since the states that were compared may fill their orbitals differently.", "In its magnetic order, a distortion strains the crystal by up to 0.3%, which is averaged out in the structure that is given.", "Without a U, the gap in r²SCAN of a compound with moments on an open d shell can be several times too narrow.", "Whether the kind of magnetic order is decided isn't given."]}, "run_times": {"this_property": ["r²SCAN single point (36 atoms, 45 k-points, spin-polarised): 67 s on 8 vCPUs (Intel Xeon).", "NumPy and SciPy, dipolar sum over the spin density: 34 s on 8 vCPUs (Intel Xeon).", "r²SCAN single point with force-theorem magnetic anisotropy, continued from the converged state (36 atoms, 45 k-points, 360-point k-mesh for the non-self-consistent bands, spin-polarised): 13 min on 8 vCPUs (Intel Xeon).", "Together these used 2.0 vCPU-hours."]}}